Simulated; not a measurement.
{"formula": "Ca2Ag2Si", "space_group": "Immm", "property": "electric field gradients and quadrupole couplings", "method": {"name": "r²SCAN", "program": "dft", "known_error": "In our tests on 74 crystals, 83 quadrupole couplings of various elements lay typically 10% from the measured ones, and within 25% four times in five, though small ones can be far off."}, "notes": ["The gradients are for atoms at rest. Vzz is the tensor's principal value of largest size. A coupling is the size of eQVzz/h, for the isotope's tabulated quadrupole moment Q (Stone, IAEA, INDC(NDS)-0833, 2021)."], "caution": "Some of these results are doubtful; see the notes after them.", "structure": {"cell": {"a": 4.505, "b": 5.631, "c": 8.924}, "sites": [["Ca", "4i", 0, 0, 0.3063], ["Ag", "4g", 0, 0.2553, 0], ["Si", "2b", 0, 0.5, 0.5]], "relaxed_in": "r²SCAN", "starting_structure": "a calculated one from the Alexandria database"}, "values": {"sites": {"Ca": {"Vzz_1e21_V_per_m2": 0.95, "asymmetry": 0.24, "Vzz_axis": "along b", "isotope": "43Ca", "quadrupole_coupling_size_MHz": 0.937, "highest_NQR_line_MHz": 0.2}, "Ag": {"Vzz_1e21_V_per_m2": 18.6, "asymmetry": 0.07}, "Si": {"Vzz_1e21_V_per_m2": 1.19, "asymmetry": 0.94}}}, "ground_state": {"method": "r²SCAN", "program": "dft", "energy_above_hull_meV_per_atom": 71, "magnetic_order": "none"}, "notes_on_the_results": {"notes": ["At Ag and Si, a coarser mesh of k-points may change the gradient by up to a quarter, or by 0.04 × 10²¹ V/m² where it is small.", "Where the asymmetry is near 1, Vzz's sign and axis say little."]}, "run_times": {"this_property": ["r²SCAN single point with electric field gradients (5 atoms, 3,645 k-points): 16 s on 16 vCPUs (Intel Xeon).", "r²SCAN single point with electric field gradients (5 atoms, 1,944 k-points): 23 s on 4 vCPUs (Intel Xeon).", "Together these used 5.8 vCPU-minutes."]}}